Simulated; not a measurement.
{"formula": "Nb2SnC", "space_group": "P6_3/mmc", "property": "phonon-limited electrical resistivity", "method": {"name": "Harmonic phonons and their coupling to the electrons by linear response in r²SCAN, without spin–orbit coupling, and then the Boltzmann equation, whose result our own script scales to the converged plasma energy", "program": "dft", "known_error": "In our tests it gave 0.35 to 1.6 times the measured resistivities of 37 compounds, and typically 0.85 times."}, "notes": ["The mesh of phonons stands for a supercell 13 Å wide. The electrons' smearing of 0.4 eV, with which the phonons were calculated, can hide a weak charge-density wave. For the sums over the Fermi surface, the phonons and their coupling were interpolated onto a much denser mesh.", "The resistivity that is given without an axis is the inverse of the conductivity's mean over directions, the mean free path is a mean too, and the plasma energy a root mean square.", "The wire is a square one along the best of three directions at right angles, whose walls scatter every electron diffusely. Wires in other directions may differ: in our two tests on cubic metals, they gave up to 7% more in NiAl, and about twice as much in ReO₃.", "In our tests on 20 superconductors, λ in r²SCAN was typically 1.5 times the value inferred from experiment."], "structure": {"cell": {"a": 3.265, "c": 13.789}, "sites": [["Nb", "4f", "1/3", "2/3", 0.5824], ["Sn", "2c", "1/3", "2/3", 0.25], ["C", "2a", 0, 0, 0]], "relaxed_in": "r²SCAN", "starting_structure": "a calculated one from the Materials Project"}, "values": {"resistivity_300K_microohm_cm": 18, "resistivity_by_axis_300K_microohm_cm": {"a": 14, "c": 31}, "resistivity_rise_300K_percent_per_K": 0.4, "resistivity_77K_microohm_cm": 2.3, "resistivity_of_8nm_wire_along_best_of_three_axes_300K_microohm_cm": 24, "current_weighted_mean_free_path_300K_nm": 6.9, "drude_lifetime_300K_fs": 9.2, "electronic_thermal_conductivity_by_wiedemann_franz_300K_W_per_m_K": 42, "plasma_energy_eV": 5.5, "plasma_energy_by_axis_eV": {"a": 6.0, "c": 4.2}, "root_mean_square_fermi_speed_1e6_m_per_s": 0.68, "states_of_both_spins_at_fermi_level_per_eV_per_atom": 0.4, "electron_phonon_coupling_lambda": 0.47, "transport_electron_phonon_coupling": 0.5, "phonon_energy_below_which_half_of_the_transport_coupling_lies_meV": 21, "phonon_energy_below_which_half_of_the_resistivity_at_77K_lies_meV": 16}, "measured": ["Measured: resistivity 58 μΩ cm (300 K).", "Measured: resistivity 57.7 μΩ cm (211 MAX phase, 300 K)."], "ground_state": {"method": "r²SCAN", "program": "dft", "energy_above_hull_meV_per_atom": 0, "magnetic_order": "none"}, "notes_on_the_results": {"notes": ["In μΩ cm, the resistivity is 1207 times the transport coupling, λ_tr, over the square of the plasma energy in eV, times 0.89 for how fully 300 K excites the phonons, and times 0.99 for the rest: the current favours the states that scatter least, and the bands change within kT of the Fermi level. The rise with temperature and the value at 77 K are by Ziman's formula, which at 77 K lay 10 to 80% above the full Boltzmann equation in our tests.", "The mean free path isn't scaled to the converged plasma energy, and its convergence with the mesh for the Fermi surface wasn't checked. With an eighth of the points on the mesh for the Fermi surface, the resistivity comes out 1% higher, and the wire's differs by 8%. The full mesh's density of states is within 3% of the converged one. The phonons' own mesh wasn't refined. At q = (0, 0, 0.5) and q = (0.5, 0, 0.5) in the reciprocal axes of the cell that is given, where a distortion would double the primitive cell, the phonons are merely interpolated, so an instability there could be missed."]}, "run_times": {"this_property": ["r²SCAN single point, 2 runs (8 atoms): 3 s (98 k-points) and 12 s (900 k-points) on 4 vCPUs.", "r²SCAN relaxation (8 atoms, 432 k-points, 4 steps): 9 s on 4 vCPUs (Intel Xeon 6975P-C).", "r²SCAN DFPT electron–phonon coupling with its ground state, Boltzmann resistivity and Eliashberg equations (8 atoms, 432 k-points, 16-point q-mesh, 8,192-point fine k- and q-mesh): 31 min on 60 vCPUs (Intel Xeon).", "Together these used 31 vCPU-hours."]}}